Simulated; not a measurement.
{"formula": "Zr2TiPt4Sb4", "space_group": "I-42m", "property": "band gap", "method": {"name": "HSE06, without phonons or spin–orbit coupling, but for the values that name the coupling", "program": "dft", "known_error": "In our tests on nine compounds of Pd, Pt or Ir without moments, none an oxide, fluoride or chloride, HSE06 missed the measured gap by 0.3 eV on average, either way."}, "notes": ["The change that spin–orbit coupling makes to the gap is from HSE06 made self-consistent with it.", "Coordinates of k are in the reciprocal axes of the conventional cell."], "values": {"band_gap_eV": 1.1, "gap_type": "indirect", "valence_top_at": "zone-boundary point k = (0.5, 0.5, 0.5)", "conduction_bottom_at": "zone-boundary point k = (0, 0, 1)", "least_direct_gap_eV": 1.72, "least_direct_gap_at": "Γ", "band_gap_with_spin_orbit_eV": 1.11, "least_direct_gap_with_spin_orbit_eV": 1.61}, "structure": {"cell": {"a": 6.315, "c": 12.45}, "sites": [["Zr", "4d", 0, 0.5, 0.25], ["Ti", "2a", 0, 0, 0], ["Pt", "8i", 0.2294, 0.2294, 0.127], ["Sb", "4c", 0, 0.5, 0], ["Sb", "4e", 0, 0, 0.2682]], "relaxed_in": "r²SCAN", "starting_structure": "a calculated one from the Open Quantum Materials Database"}, "ground_state": {"method": "r²SCAN", "program": "dft", "energy_above_hull_meV_per_atom": 4, "band_gap_eV": 0.86, "band_gap_with_spin_orbit_eV": 0.88, "magnetic_order": "none"}, "run_times": {"this_property": ["HSE06 single point with band energies, 2 runs (11 atoms): 15 s (16 k-points, bands at 1 k-point) and 79 s (75 k-points, bands at 5 k-points) on 16 vCPUs (AMD EPYC).", "HSE06+SOC single point with band energies (11 atoms, 16 k-points, bands at 1 k-point): 2.5 min on 16 vCPUs (AMD EPYC).", "Together these used 65 vCPU-minutes."]}}